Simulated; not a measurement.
{"formula": "KAgBiCl5", "space_group": "C2/c", "property": "relaxed structure and formation energy", "method": {"name": "r²SCAN+rVV10", "program": "dft"}, "notes": ["The values with spin–orbit coupling rest on a further run, with no atom moved. All the others leave it out. In our tests on four compounds of Pb, formation energies lay 0.12 eV per atom below measured enthalpies on average without the coupling, and 0.03 below with it.", "The hull is built from a list of measured and predicted phases of these elements, in the same method. Most of those were relaxed by a learned potential and then loosely by DFT, which in a few left the potential's cell as it was.", "In our tests the cohesive energies of 22 transition metals missed by 0.4 eV per atom on average, and a compound carries its elements' errors in proportion.", "Without spin–orbit coupling, which lowers free atoms of Tl, Pb, Bi and Po, the cohesive energy is too high.", "A label such as Cl1 counts that element's sites, in the structure's order.", "The formation energy is relative to bcc K, fcc Ag, rhombohedral Bi and Cl₂ molecules.", "Our list of phases has no other structure of this formula, so none was compared.", "r²SCAN+rVV10 puts Cu's and Ag's filled d levels too high, so such a compound's gap is typically 1 to 2 eV too narrow, and can close.", "With spin–orbit coupling a gap in r²SCAN+rVV10 is usually too narrow, so it needn't be nearer the real one than the gap without."], "values": {"formation_energy_eV_per_atom": -1.339, "energy_above_hull_meV_per_atom": 54, "cohesive_energy_eV_per_atom": 2.99, "band_gap_eV": 3.16, "gap_is_direct": false, "least_direct_gap_eV": 3.17, "density_g_per_cm3": 3.75, "volume_Å3_per_atom": 29.48, "magnetic_order": "none", "formation_energy_with_spin_orbit_eV_per_atom": -1.284, "band_gap_with_spin_orbit_eV": 2.25, "least_direct_gap_with_spin_orbit_eV": 2.27, "dimensions_of_bonding": 3, "is_polar": false, "nearest_neighbours_Å": {"Ag–Cl": 2.56, "Bi–Cl": 2.69, "K–Cl": 3.05}, "neighbours": {"K": "7 Cl at 3.05 to 3.56 Å [2 more Cl at 4.02 Å]", "Ag": "4 Cl at 2.56 Å [AgCl₄ tetrahedron, angles 98 to 120°]", "Bi": "6 Cl (2 at 2.69 and 4 at 2.73 Å) [BiCl₆ octahedron, angles 82 to 98°]", "Cl1": "2 Bi at 2.73 Å (124° apart) and 1 K at 3.23 Å", "Cl2": "1 Ag at 2.56 Å, 1 Bi at 2.69 Å (Ag–Cl–Bi 126°) and 1 K at 3.05 Å", "Cl3": "1 Ag at 2.56 Å, 1 Bi at 2.73 Å (Ag–Cl–Bi 124°) and 2 K at 3.27 and 3.56 Å"}, "shortest_distances_of_other_pairs_Å": {"K–Ag": 3.68}, "lowest_mixture_of_other_formulas": [{"formula": "K2BiCl5", "space_group": "Pnma", "share_of_atoms": 0.5, "formation_energy_eV_per_atom": -1.835, "structure_is_from": "Alexandria"}, {"formula": "AgCl", "space_group": "Fm-3m", "share_of_atoms": 0.25, "formation_energy_eV_per_atom": -0.673, "structure_is_from": "the Materials Project"}, {"formula": "BiCl3", "space_group": "Cmc2_1", "share_of_atoms": 0.25, "formation_energy_eV_per_atom": -1.23, "structure_is_from": "our own calculations"}], "energy_above_that_mixture_meV_per_atom": 54}, "structure": {"cell": {"a": 8.41, "b": 12.193, "c": 9.644, "beta": 107.45}, "sites": [["K", "4e", 0, 0.3692, 0.25], ["Ag", "4e", 0, 0.6707, 0.25], ["Bi", "4a", 0, 0, 0], ["Cl", "4e", 0, 0.1047, 0.25], ["Cl", "8f", 0.1339, 0.1916, 0.6177], ["Cl", "8f", 0.1817, 0.4341, 0.9706]], "relaxed_in": "r²SCAN+rVV10", "before_relaxation": {"source": "a calculated one from the Alexandria database", "space_group": "C2/c", "cell": {"a": 8.851, "b": 12.586, "c": 10.188, "beta": 111.93}, "sites": [["K", "4e", 0, 0.3524, 0.25], ["Ag", "4e", 0, 0.6882, 0.25], ["Bi", "4a", 0, 0, 0], ["Cl", "4e", 0, 0.0864, 0.25], ["Cl", "8f", 0.1195, 0.1953, 0.6044], ["Cl", "8f", 0.1841, 0.4428, 0.9421]]}}, "notes_on_the_results": {"notes": ["DFT reaches this structure both by itself and after a learned potential has taken the relaxation's first steps. No distortion of lower symmetry was looked for, except any that an order of spins or orbitals brings, so the crystal may be unstable against one.", "Through its 4 Cl, Ag shares corners with 4 Bi. Through its 6 Cl, Bi shares corners with 4 Ag and 2 Bi (Bi–Cl–Bi 124°). That count leaves out K.", "No moments survive from a start with parallel spins.", "The band gap is indirect, from a point near k = (0.59, 0, −0.22) to a point near k = (0.61, 0.05, 0). At their nearest, the two edges' k-points lie 0.15 Å⁻¹ apart. The least direct gap lies at a point near k = (0.55, 0, −0.02). Here k is in the reciprocal axes of the conventional cell."], "on_the_method": {"known_error": "On compounds with a large volume per atom in our tests, it missed measured formation enthalpies by 0.06 eV per atom and volumes by 1.7% on average. Its competing phases and elements may have used any of our builds. Put on one zero, their energies agreed within 0.13 meV per atom in nine of ten, but about one magnetic run in fifty ended in another state."}}, "run_times": {"relaxation_and_ground_state": ["The learned potential PET-MAD, first guess at the structure, which DFT may not use (16 atoms): 11 s on 4 vCPUs (Intel Xeon).", "r²SCAN+rVV10 single point, 3 runs (16 atoms): from 7 s (3×3×3 k-mesh, spin-polarised) to 10 s (100 k-points) on 16 vCPUs (Intel Xeon), summing to 27 s.", "r²SCAN+rVV10 single point (16 atoms, 16 k-points): 13 s on 4 vCPUs (Intel Xeon).", "r²SCAN+rVV10 relaxation, 3 runs (16 atoms): from 9 s (16 k-points, 2 steps) to 12 s (16 k-points, 6 steps) on 16 vCPUs (Intel Xeon), summing to 33 s.", "r²SCAN+rVV10 single point with band energies, 3 runs (16 atoms, 3×3×3 k-mesh): from 8 s (bands at 27 k-points) to 12 s (bands at 57 k-points) on 16 vCPUs (Intel Xeon), summing to 29 s.", "r²SCAN+rVV10+SOC single point with band energies, 2 runs (16 atoms, 16 k-points): 21 s (with a search for the band edges over many further k-points) and 27 s (bands at 11 k-points) on 16 vCPUs (Intel Xeon).", "Together these used 38 vCPU-minutes."]}}